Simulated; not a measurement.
{"material": "amorphous SiO₂/largely crystalline HfO₂ with an oxide layer of 75% Pb and 25% V", "family": "dipole layers between amorphous silica and largely crystalline hafnia", "design": {"dopant": "Pb", "codopant": "V", "share": 25}, "added_cations_1e14_per_cm2": {"Pb": 5.44, "V": 1.81}, "method": "Learned potentials made this structure. NEP89 quenched the two films, and PET-MAD relaxed them, and then, with every mass set to 25 u, melted the middle of the stack at 5000 K, held it at 3200 K for 4.5 ps, cooled it to 1400 K in 9 ps and then to 100 K, and relaxed it. r²SCAN at 500 eV (PAW, Γ point, dipole correction) then relaxed it for up to 12 steps, towards 0.12 eV/Å. Atoms tagged 0 stayed where the potentials put them, and those tagged 2 moved as one body. The undoped stacks' and crystalline oxides' values were calculated beforehand in the DFT code, with the same PAW files. A threshold shift is the vacuum step of a blank, which is the same stack with a layer of HfO₂, less this stack's.", "check_against_measurements": "This method missed its check: for six elements, differences between mean shifts were 0.32 V off, where 0.25 was allowed and predicting no change gives 0.44. That supports a large change's direction, and not its size. The other quantities are unchecked. No measured shift was compared for Pb. No measured shift was compared for V.", "limits": "There is no silicon channel, gate metal or fixed charge, and the layer was put at the interface by hand. The potentials have no explicit long-range electrostatics. PET-MAD's energies favour large dipoles more than r²SCAN's do, so it probably exaggerates differences between layers. The slab's free faces can set its gap. The melt's height is fixed by an assumed volume for each oxide, which the added thickness mostly repeats.", "note": "This is one small glass. Its step scatters from glass to glass by 0.6 to 1.2 V, depending on the layer, so only the mean of many is a prediction. A state's shares are as the DFT code divides it among the atoms, and another division would give other shares.", "zero_of_the_shifts": "The blank only adds HfO₂ to HfO₂, which should shift nothing, yet its vacuum step lies 0.26 ± 0.05 V from that of the stack with no layer, for an unknown cause. So the zero of these shifts is unsure by about that much, and those from the blank were mostly more negative than the measured ones.", "threshold_shift_of_all_cells_V": {"mean": -0.784, "standard_error": 0.07, "cells": 127, "mean_from_the_stack_with_no_layer": -0.523}, "r2SCAN": {"vacuum_step_hafnia_less_silica_eV": -1.27, "slab_gap_eV": 2.084, "highest_filled_state_shares": {"Si": 0.0, "O": 0.8, "Hf": 0.03, "V": 0.0, "Pb": 0.15}, "lowest_empty_state_shares": {"Si": 0.0, "O": 0.24, "Hf": 0.03, "V": 0.72, "Pb": 0.0}, "threshold_shift_V": -0.571, "largest_force_left_eV_per_angstrom": 0.112, "dopants": {"Pb": {"effective_coordination_number": 3.01, "oxygen_bond_angstrom": 2.298, "share_of_its_oxygens_on_Si": 0.53, "share_of_its_oxygens_on_Hf": 0.53}, "V": {"effective_coordination_number": 4.25, "oxygen_bond_angstrom": 1.751, "share_of_its_oxygens_on_Si": 0.0, "share_of_its_oxygens_on_Hf": 0.89}}, "Si_O_Si_bridges": 44, "oxygens_on_one_Si": 8, "O_O_bonds": 0}, "structure_from_the_learned_potentials": {"cell_angstrom": [10.5, 10.5, 30.0], "elements": "Si O O O O Si Si O O O Si O Si O O Si Si O Si Si O O O O O O O Si O O Si O O O O O O O Si O Si Si O O Si O Si O O O O Si O O O O Si O O O Si O O Si O O Si O O Si Si Si O O O O Hf O O Hf Hf O O O O O Hf O O O O O Hf O O O Hf O O O O O O Hf O O Hf Hf Hf O O O O O Hf O O Hf Hf Hf O O Hf O O Hf O O O O Hf Hf O O Hf O Hf O Hf Hf O Hf Hf O O O O V O O Pb O O Pb Pb O Pb Pb O O V Pb O", "tags": "1111101001001000110101010100110100111100100110101001001000011110010110111121112112111211121211222122111121221212211111122222212121221122221222221111111111111111111", "positions_angstrom": [[10.162, 4.338, 14.212], [0.155, 5.81, 13.71], [1.773, 7.536, 11.183], [0.082, 8.344, 13.397], [6.264, 4.505, 12.678], [1.683, 9.349, 6.034], [0.576, 6.755, 10.359], [3.358, 4.165, 8.63], [4.925, 0.256, 5.792], [9.796, 6.66, 11.36], [9.61, 0.079, 6.219], [5.833, 0.377, 8.259], [3.677, 1.515, 11.551], [0.012, 7.313, 8.911], [5.95, 8.423, 5.462], [5.747, 9.278, 8.528], [8.376, 2.148, 10.124], [0.58, 0.378, 12.588], [7.364, 8.308, 6.306], [6.543, 1.042, 12.036], [2.105, 6.207, 7.878], [8.766, 4.062, 13.468], [8.967, 1.576, 6.04], [9.441, 9.687, 11.386], [4.511, 8.769, 7.583], [5.541, 8.924, 10.075], [7.072, 8.589, 7.89], [4.584, 9.181, 5.989], [7.372, 0.99, 10.65], [3.664, 10.384, 11.441], [1.116, 0.447, 8.339], [5.209, 1.915, 11.805], [8.209, 4.13, 6.731], [3.106, 8.949, 5.311], [0.706, 3.177, 13.766], [3.218, 5.703, 12.717], [7.983, 3.523, 10.957], [6.109, 9.995, 12.38], [8.014, 2.541, 6.963], [8.266, 6.064, 8.631], [9.759, 6.975, 13.024], [0.682, 6.831, 7.506], [0.907, 7.991, 6.428], [8.216, 7.132, 13.335], [4.876, 9.326, 11.514], [1.533, 2.036, 8.324], [9.892, 9.77, 13.0], [8.243, 2.182, 8.534], [1.301, 5.301, 10.087], [2.145, 10.183, 7.346], [6.48, 2.259, 6.555], [0.055, 0.347, 11.013], [10.131, 0.107, 7.776], [10.202, 5.732, 6.85], [7.357, 1.984, 13.069], [7.892, 6.78, 6.137], [8.597, 5.654, 7.081], [3.987, 2.076, 7.364], [8.492, 9.428, 5.899], [9.888, 1.741, 10.536], [2.112, 2.511, 14.21], [3.752, 6.292, 10.118], [8.807, 10.198, 14.068], [5.31, 1.259, 6.996], [0.48, 10.253, 5.34], [3.311, 2.077, 10.095], [3.064, 2.584, 8.562], [1.136, 10.435, 9.884], [4.308, 7.959, 12.128], [2.675, 5.5, 9.197], [3.226, 6.831, 11.602], [7.534, 3.557, 12.585], [3.697, 8.039, 20.824], [0.343, 9.545, 17.118], [1.954, 9.327, 22.875], [7.22, 0.172, 20.999], [7.164, 9.418, 19.189], [5.413, 8.271, 19.006], [8.952, 9.327, 22.874], [3.767, 9.477, 19.302], [1.86, 7.008, 20.534], [3.704, 9.001, 24.688], [6.773, 9.88, 17.096], [3.559, 4.196, 17.754], [0.289, 0.196, 20.811], [1.949, 1.354, 22.674], [0.167, 4.276, 19.394], [0.07, 7.973, 20.682], [3.711, 5.511, 20.894], [5.453, 4.075, 22.874], [3.8, 9.545, 17.181], [8.954, 4.079, 22.877], [5.451, 6.902, 20.565], [7.313, 2.692, 20.682], [3.702, 1.308, 24.628], [0.202, 6.56, 24.638], [3.704, 10.44, 23.157], [8.97, 5.423, 19.104], [7.203, 6.559, 24.633], [1.954, 4.079, 22.872], [7.106, 3.812, 17.303], [7.189, 8.029, 20.776], [3.691, 0.399, 20.987], [5.652, 1.484, 20.633], [0.205, 3.749, 24.687], [7.18, 5.485, 21.032], [5.452, 7.855, 24.264], [0.202, 10.442, 23.158], [7.24, 4.193, 19.182], [7.201, 3.749, 24.689], [9.068, 2.943, 18.908], [0.202, 9.003, 24.687], [8.95, 1.355, 22.677], [0.259, 2.732, 20.721], [2.765, 2.295, 17.12], [2.813, 3.28, 20.152], [0.216, 5.463, 21.087], [9.024, 1.575, 20.482], [8.864, 6.849, 20.548], [8.952, 7.855, 24.264], [8.954, 6.606, 22.68], [3.704, 6.559, 24.636], [5.452, 2.603, 24.263], [5.45, 1.354, 22.677], [0.202, 1.309, 24.63], [1.906, 1.521, 20.555], [7.201, 9.0, 24.688], [1.932, 8.637, 19.165], [5.45, 6.602, 22.68], [5.474, 5.511, 19.083], [8.953, 2.604, 24.263], [1.952, 7.856, 24.267], [1.119, 3.409, 17.72], [2.847, 2.047, 12.83], [0.203, 5.194, 23.164], [5.454, 9.325, 22.872], [3.704, 5.193, 23.162], [7.203, 1.308, 24.634], [10.447, 9.345, 19.014], [7.203, 5.191, 23.162], [1.951, 6.606, 22.683], [1.953, 2.604, 24.26], [7.204, 10.442, 23.16], [3.702, 3.75, 24.687], [5.198, 10.194, 15.004], [5.468, 0.294, 19.09], [8.86, 0.231, 19.01], [4.025, 4.336, 19.395], [5.247, 3.106, 19.481], [8.796, 8.167, 18.838], [8.711, 2.543, 16.623], [1.954, 1.354, 15.406], [2.958, 3.572, 15.138], [1.859, 9.454, 15.663], [7.419, 6.327, 10.551], [1.553, 5.806, 18.934], [7.309, 8.77, 14.828], [1.586, 5.384, 16.618], [2.413, 0.956, 18.66], [4.663, 1.655, 16.795], [5.183, 0.001, 16.613], [4.739, 5.128, 14.2], [10.008, 4.404, 15.808]]}, "structure_after_r2SCAN": {"cell_angstrom": [10.5, 10.5, 30.0], "elements": "Si O O O O Si Si O O O Si O Si O O Si Si O Si Si O O O O O O O Si O O Si O O O O O O O Si O Si Si O O Si O Si O O O O Si O O O O Si O O O Si O O Si O O Si O O Si Si Si O O O O Hf O O Hf Hf O O O O O Hf O O O O O Hf O O O Hf O O O O O O Hf O O Hf Hf Hf O O O O O Hf O O Hf Hf Hf O O Hf O O Hf O O O O Hf Hf O O Hf O Hf O Hf Hf O Hf Hf O O O O V O O Pb O O Pb Pb O Pb Pb O O V Pb O", "tags": "1111101001001000110101010100110100111100100110101001001000011110010110111121112112111211121211222122111121221212211111122222212121221122221222221111111111111111111", "positions_angstrom": [[10.13, 4.272, 14.108], [0.122, 5.709, 13.54], [1.734, 7.484, 11.208], [-0.033, 8.237, 13.341], [6.174, 4.36, 12.666], [1.683, 9.349, 6.034], [0.553, 6.72, 10.345], [3.358, 4.165, 8.63], [4.925, 0.256, 5.792], [9.732, 6.596, 11.274], [9.61, 0.079, 6.219], [5.833, 0.377, 8.259], [3.689, 1.415, 11.48], [0.012, 7.313, 8.911], [5.95, 8.423, 5.462], [5.747, 9.278, 8.528], [8.352, 2.086, 10.122], [0.484, 0.269, 12.588], [7.364, 8.308, 6.306], [6.551, 0.917, 12.028], [2.105, 6.207, 7.878], [8.689, 3.975, 13.471], [8.967, 1.576, 6.04], [9.414, 9.589, 11.281], [4.511, 8.769, 7.583], [5.517, 8.838, 10.043], [7.072, 8.589, 7.89], [4.584, 9.181, 5.989], [7.354, 0.912, 10.622], [3.653, 10.29, 11.378], [1.116, 0.447, 8.339], [5.206, 1.776, 11.829], [8.209, 4.13, 6.731], [3.106, 8.949, 5.311], [0.655, 3.106, 13.643], [3.182, 5.659, 12.748], [7.938, 3.446, 10.963], [6.13, 9.858, 12.309], [8.014, 2.541, 6.963], [8.266, 6.064, 8.631], [9.678, 6.867, 12.928], [0.682, 6.831, 7.506], [0.907, 7.991, 6.428], [8.131, 6.963, 13.222], [4.862, 9.233, 11.479], [1.533, 2.036, 8.324], [9.782, 9.652, 12.918], [8.243, 2.182, 8.534], [1.289, 5.276, 10.062], [2.145, 10.183, 7.346], [6.48, 2.259, 6.555], [0.024, 0.275, 10.992], [10.131, 0.107, 7.776], [10.202, 5.732, 6.85], [7.357, 1.87, 13.052], [7.892, 6.78, 6.137], [8.597, 5.654, 7.081], [3.987, 2.076, 7.364], [8.492, 9.428, 5.899], [9.862, 1.679, 10.538], [2.091, 2.486, 14.036], [3.736, 6.27, 10.146], [8.626, 10.05, 13.913], [5.31, 1.259, 6.996], [0.48, 10.253, 5.34], [3.396, 2.008, 10.03], [3.064, 2.584, 8.562], [1.145, 10.422, 9.881], [4.286, 7.895, 12.139], [2.675, 5.5, 9.197], [3.186, 6.776, 11.632], [7.468, 3.448, 12.586], [3.841, 8.177, 20.485], [0.501, 9.606, 16.754], [2.103, 9.478, 22.508], [7.372, 0.308, 20.628], [7.309, 9.544, 18.826], [5.549, 8.407, 18.657], [9.101, 9.478, 22.506], [3.889, 9.613, 18.977], [1.994, 7.142, 20.163], [3.853, 9.152, 24.321], [6.894, 9.987, 16.746], [3.708, 4.354, 17.374], [0.434, 0.338, 20.442], [2.098, 1.505, 22.306], [0.299, 4.391, 19.05], [0.207, 8.119, 20.316], [3.84, 5.642, 20.509], [5.602, 4.226, 22.506], [3.93, 9.677, 16.862], [9.103, 4.23, 22.51], [5.596, 7.042, 20.195], [7.451, 2.814, 20.301], [3.852, 1.459, 24.261], [0.351, 6.711, 24.271], [3.854, 10.59, 22.79], [9.099, 5.548, 18.736], [7.352, 6.71, 24.266], [2.103, 4.229, 22.505], [7.16, 3.806, 17.0], [7.334, 8.165, 20.411], [3.841, 0.553, 20.634], [5.793, 1.605, 20.267], [0.355, 3.9, 24.32], [7.319, 5.625, 20.666], [5.602, 8.005, 23.896], [0.351, 10.592, 22.791], [7.376, 4.314, 18.837], [7.351, 3.9, 24.322], [9.218, 3.06, 18.565], [0.351, 9.153, 24.32], [9.1, 1.506, 22.31], [0.382, 2.87, 20.4], [2.884, 2.4, 16.873], [2.87, 3.441, 19.702], [0.358, 5.61, 20.718], [9.166, 1.696, 20.124], [9.01, 6.984, 20.174], [9.101, 8.006, 23.897], [9.103, 6.757, 22.312], [3.853, 6.709, 24.268], [5.601, 2.754, 23.896], [5.6, 1.505, 22.31], [0.352, 1.459, 24.263], [2.038, 1.678, 20.219], [7.35, 9.151, 24.321], [2.08, 8.742, 18.807], [5.6, 6.753, 22.313], [5.617, 5.651, 18.703], [9.102, 2.754, 23.896], [2.101, 8.007, 23.9], [1.271, 3.504, 17.43], [2.755, 1.973, 12.656], [0.352, 5.344, 22.797], [5.603, 9.476, 22.504], [3.853, 5.343, 22.795], [7.353, 1.458, 24.267], [10.596, 9.474, 18.645], [7.353, 5.342, 22.795], [2.101, 6.757, 22.316], [2.102, 2.754, 23.892], [7.353, 10.592, 22.793], [3.852, 3.9, 24.32], [5.236, 10.362, 14.7], [5.609, 0.432, 18.715], [9.006, 0.369, 18.625], [4.152, 4.498, 19.02], [5.336, 3.256, 19.203], [8.938, 8.296, 18.47], [8.744, 2.48, 16.365], [2.008, 1.363, 15.249], [2.976, 3.571, 14.89], [2.048, 9.513, 15.33], [7.344, 6.191, 10.529], [1.663, 5.95, 18.556], [7.151, 8.622, 14.655], [1.644, 5.493, 16.279], [2.529, 1.01, 18.36], [4.791, 1.802, 16.51], [5.298, 0.154, 16.306], [4.753, 5.072, 14.212], [10.034, 4.403, 15.697]]}, "run_times": ["melt and quench of 2 cells with the learned potential PET-MAD, 64 runs (163 atoms): 3,244 to 5,828 s each on 4 vCPUs (AMD EPYC, Intel Xeon).", "r²SCAN relaxation, 127 runs (163 atoms): 108 to 819 s each on 16 vCPUs (AMD EPYC, Intel Xeon).", "HSE06 single point, 4 runs (163 atoms): 756 to 891 s each on 16 vCPUs (AMD EPYC)."]}